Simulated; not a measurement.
{"material": "amorphous Al₆₄Si₃₆ oxide", "nominal_atomic_percent": {"Al": 23.88, "O": 62.69, "Si": 13.43}, "how_its_cells_were_made": "The learned potential PET-MAD-S 1.6 cooled 6 melts of about 100 atoms (starting temperature 3500 to 4000 K) at 78 to 88 K/ps, with its pressure corrected to DFT's, to 45% of their starting temperature, and then to 300 K in a few ps. VASP, in r²SCAN+rVV10 without spin, then relaxed each glass's atoms and volume at 0 K. Springs kept the hot anions from pairing. So fast a quench leaves more disorder than a real glass has, and the composition may really crystallise or unmix.", "cells": 6, "density": {"method": "The volume that VASP's r²SCAN+rVV10 gave after the learned potential's quench.", "known_error": "It was 4% from the measured density (root mean square) in 45 oxide glasses and dense films.", "g_per_cm3": 2.82}, "thermal_conductivity": {"method": "Calculated by the harmonic theory of Allen and Feldman, in r²SCAN+rVV10 without spin, by our plane-wave PAW DFT code. That relaxed each cell's atoms again at its volume, to 0.003 eV/Å, and found its force constants by perturbation theory, at 500 eV and Γ. They were interpolated to 4×4×4 wavevectors, with the long-ranged forces of the Born charges. A mode's diffusivity sums its couplings to the others by the heat flux, and we gave that sum's delta function a Gaussian's standard deviation of 1.5 to 1.6 meV, which is four spacings of the lower half of the modes. The modes have Bose–Einstein statistics, and the structure is frozen at every temperature. Anharmonicity, the long free paths of sound waves, any electrons' heat and a film's interfaces are left out.", "known_error": "It usually reads low, and it failed its check on films. For about 55 bulk oxide glasses at room temperature, it gave a median 0.8 of the measured value, and 0.65 to 1.1 for eight in ten. About a quarter of those were measured as diffusivities, which we multiplied by our own heat capacities. For 19 oxide and nitride films the median was 0.8 too, but that range was 0.5 to 1.6, and it predicted the changes between one laboratory's films no better than assuming none. In–Zn and In–Ga–Zn oxides read 0.45 to 0.75, and no oxide of Hf or Zr could be checked. Other temperatures are nearly unchecked, and the cold values can be much lower still, as Si₃N₄'s was at 100 K.", "numerical_tests": "In tests on three to fourteen oxide cells each, other k-points, a higher cutoff or HSE06 moved the value at 300 K by under 2%. Twice the atoms moved Al₂O₃'s by 2%, and SiO₂'s by −1 ± 8%. VASP's force constants, with our own sum, agreed within 3% in two cells.", "at_300_k_w_per_m_k": 1.15, "its_standard_error_over_the_cells": 0.04, "by_cell_at_300_k_w_per_m_k": {"1": 1.19, "2": 1.15, "3": 1.19, "4": 1.21, "5": 1.19, "6": 0.976}, "thermal_diffusivity_at_300_k_mm2_per_s": 0.532, "by_temperature_w_per_m_k": {"100 K": 0.483, "150 K": 0.731, "200 K": 0.916, "250 K": 1.05, "300 K": 1.15, "400 K": 1.28, "500 K": 1.36, "600 K": 1.41}}, "minimum_thermal_conductivity": {"method": "Cahill and Pohl's formula, for comparison, with the speeds of sound from Voigt's averages of VASP's r²SCAN+rVV10 elastic constants. For those a learned potential proposed how the ions follow a strain.", "known_error": "For about 75 oxides and nitrides, the value at 300 K was a median 1.0 times the measured one, and 0.7 to 1.6 for eight in ten. Such cells' Young's moduli average about a fifth under the measured ones, so the speeds are probably a tenth low.", "longitudinal_and_transverse_speeds_km_per_s": [6.85, 4.01], "at_300_k_w_per_m_k": 1.3, "at_high_temperature_w_per_m_k": 1.6}, "thermodynamics": {"method": "Our harmonic sums over the same r²SCAN+rVV10 modes of our DFT code, at constant volume.", "known_error": "They weren't checked against measurements. They leave out anharmonicity, expansion, the glass transition and the configurational entropy.", "heat_capacity_j_per_g_k": {"100 K": 0.24, "150 K": 0.406, "200 K": 0.549, "250 K": 0.669, "300 K": 0.767, "400 K": 0.907, "500 K": 0.998, "600 K": 1.06}, "vibrational_entropy_at_300_k_j_per_k_and_mole_of_atoms": 13.5, "zero_point_energy_mev_per_atom": 96.5}, "vibrations": {"method": "Our sums over the same harmonic r²SCAN+rVV10 modes and Allen–Feldman diffusivities of our DFT code, with the cells pooled. A participation ratio is 1 where all atoms share a mode's energy equally.", "known_error": "They weren't checked against measurements. In four cells of various glasses, VASP's wavenumbers agreed within about 5 cm⁻¹ (root mean square). So small a cell describes the lowest band poorly, and overstates a localised mode's participation ratio.", "columns": ["per cent of the modes", "their mean diffusivity in mm²/s", "per cent of the conductivity at 300 K", "their mean participation ratio at Γ", "per cent of the infrared intensity at Γ, by the Born charges of every cell"], "by_wavenumber_per_cm": {"0 to 100": [3.3, 1.09, 10.9, 0.37, 0.3], "100 to 200": [11.4, 0.719, 23.6, 0.49, 1.4], "200 to 300": [13.9, 0.613, 22.8, 0.48, 3.2], "300 to 400": [13.8, 0.528, 17.6, 0.48, 7.0], "400 to 500": [11.6, 0.435, 10.6, 0.48, 10.8], "500 to 600": [9.5, 0.371, 6.2, 0.39, 9.6], "600 to 700": [8.6, 0.318, 3.9, 0.35, 11.5], "700 to 800": [8.0, 0.239, 2.2, 0.28, 13.2], "800 to 900": [5.8, 0.215, 1.1, 0.19, 12.9], "900 to 1000": [4.8, 0.134, 0.4, 0.1, 7.9], "1000 to 1100": [5.1, 0.161, 0.4, 0.11, 12.1], "1100 to 1200": [3.6, 0.227, 0.3, 0.09, 9.2], "1200 to 1300": [0.5, 0.116, 0.0, 0.03, 0.9]}}, "dielectric_response": {"method": "Perturbation theory in r²SCAN+rVV10 by our DFT code, on a shifted 2×2×2 mesh, with the ions' part from the harmonic modes at Γ. One soft mode can dominate that part in a cell, so these are medians over every cell.", "known_error": "These weren't themselves checked against measurements. In 356 oxide cells both constants were a median 2% above those of a method in VASP, whose static constant erred by about 25% against measured oxides. That one was 1.6 to 1.8 times too high for five of nine films with much La or Zr, and only 0.4 to 0.6 of the four highest measured constants, those of Nb₂O₅, SrTa₂O₆, LaLuO₃ and a bismuth borate.", "electronic_dielectric_constant": 2.59, "static_dielectric_constant": 6.73, "mean_born_charges_e": {"Al": 2.76, "O": -1.73, "Si": 3.18}}, "run_times": ["r²SCAN+rVV10 relaxation, perturbation theory with a field and Allen–Feldman sums in our DFT code, 6 runs (99 to 102 atoms): 303 to 436 s each on 16 vCPUs (AMD EPYC)."]}